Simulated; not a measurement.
{"formula": "Na2S2O6·2H2O", "space_group": "Pnma", "property": "phonon spectrum", "method": {"name": "harmonic phonons by finite displacements in r²SCAN", "program": "The DFT code for the forces and phonopy 4.13 for the interpolation, with our own scripts for the force constants and sums", "known_error": "In our tests of r²SCAN on insulators without moments, the highest optical frequency at Γ, without any longitudinal shift, was typically 1.3% from the measured one (91 crystals) and the entropy at 298 K 1.2% (62), with nine in ten within about 6 and 4%, but one soft polar mode was 30% too low."}, "notes": ["The force constants are from frozen waves at 8 distinct wavevectors, on a superlattice that is at least 12 Å across.", "The LO–TO splitting is from Born charges and ε∞ found by perturbation theory with r²SCAN.", "The optical frequencies at Γ are without the shift of the longitudinal modes.", "The sums over the modes are given whether or not the crystal survives to each temperature, and leave out anharmonicity and thermal expansion.", "An instability between the calculated wavevectors could be missed, as could a weak one to a uniform strain.", "The Debye temperature is that of a Debye spectrum with the same mean frequency, and can lie far from the usual one, which rests on the sound waves.", "The dispersion's lines are in the reciprocal axes of the conventional cell, and run from Γ up to the wave that doubles the primitive cell. A point with * is interpolated, which is least sure for the lowest branches, and can make a real mode imaginary. At ζ = 0 the longitudinal modes have their shift for that direction. Only the lowest and the highest modes are listed, and … stands for the rest.", "Wavevectors q are in the reciprocal axes of the conventional cell.", "The remaining notes are on the crystal's structure and ground state.", "The gap in r²SCAN is typically 20 to 30% too narrow, by our tests."], "caution": "The crystal's structure or ground state is in some doubt; see the notes after the results.", "structure": {"cell": {"a": 6.433, "b": 10.688, "c": 10.516}, "sites": [["Na", "8d", 0.0664, 0.0608, 0.1528], ["H", "8d", 0.184, 0.5671, 0.3914], ["H", "8d", 0.2139, 0.1232, 0.7713], ["S", "4c", 0.2499, 0.25, 0.5437], ["S", "4c", 0.4935, 0.25, 0.0907], ["O", "4c", 0.0867, 0.25, 0.2825], ["O", "4c", 0.1421, 0.25, 0.6666], ["O", "8d", 0.1188, 0.635, 0.561], ["O", "8d", 0.1343, 0.6353, 0.0194], ["O", "8d", 0.2516, 0.0443, 0.8113]], "relaxed_in": "r²SCAN", "starting_structure": "a calculated one from the Materials Project"}, "values": {"has_imaginary_modes": false, "highest_frequency_cm-1": 3708, "optical_frequencies_at_gamma_cm-1": [64, 66, 67, 70, 73, 73, 74, 74, 77, 82, 85, 88, 89, 89, 91, 95, 96, 98, 100, 100, 103, 108, 113, 113, 114, 118, 123, 130, 130, 136, 136, 136, 140, 144, 145, 145, 148, 148, 152, 152, 155, 162, 162, 162, 167, 168, 169, 176, 178, 184, 185, 191, 201, 202, 204, 207, 209, 217, 219, 219, 220, 221, 222, 223, 236, 244, 246, 251, 252, 256, 259, 260, 264, 271, 272, 272, 274, 274, 278, 280, 282, 284, 287, 287, 288, 320, 321, 327, 328, 329, 329, 331, 336, 461, 470, 476, 482, 484, 493, 496, 497, 507, 509, 514, 523, 525, 529, 532, 535, 535, 538, 539, 542, 543, 550, 551, 552, 552, 553, 563, 564, 620, 622, 622, 634, 642, 647, 648, 658, 660, 661, 670, 675, 683, 683, 694, 694, 723, 724, 765, 770, 985, 988, 990, 995, 1093, 1093, 1093, 1094, 1202, 1202, 1205, 1211, 1218, 1218, 1218, 1221, 1222, 1232, 1232, 1240, 1243, 1245, 1275, 1296, 1633, 1636, 1637, 1639, 1656, 1658, 1667, 1674, 3553, 3553, 3561, 3564, 3580, 3580, 3586, 3589, 3673, 3675, 3676, 3676, 3683, 3684, 3687, 3691], "highest_longitudinal_frequency_at_gamma_cm-1": 3708, "frequencies_at_zone_boundary_cm-1": {"q = (0, 1/2, 0)": [41, 41, 48, 48, 59, 59, 68, 68, 78, 78, 78, 78, 79, 79, 80, 80, 93, 93, 99, 99, 99, 99, 102, 102, 106, 106, 119, 119, 120, 120, 131, 131, 134, 134, 140, 140, 143, 143, 144, 144, 146, 146, 154, 154, 158, 158, 163, 163, 178, 178, 181, 181, 191, 191, 194, 194, 209, 209, 210, 210, 217, 217, 219, 219, 220, 220, 231, 231, 250, 250, 252, 252, 252, 252, 263, 263, 274, 274, 275, 275, 275, 275, 280, 280, 286, 286, 287, 287, 321, 321, 328, 328, 328, 328, 334, 334, 472, 472, 489, 489, 494, 494, 499, 499, 502, 502, 510, 510, 532, 532, 533, 533, 535, 535, 541, 541, 547, 547, 552, 552, 552, 552, 564, 564, 620, 620, 629, 629, 645, 645, 654, 654, 661, 661, 673, 673, 683, 683, 694, 694, 724, 724, 767, 767, 986, 986, 992, 992, 1093, 1093, 1093, 1093, 1203, 1203, 1206, 1206, 1220, 1220, 1221, 1221, 1222, 1222, 1236, 1236, 1264, 1264, 1296, 1296, 1637, 1637, 1638, 1638, 1657, 1657, 1671, 1671, 3553, 3553, 3569, 3569, 3583, 3583, 3586, 3586, 3674, 3674, 3677, 3677, 3685, 3685, 3687, 3687], "q = (0, 0, 1/2)": [42, 42, 49, 49, 62, 62, 67, 67, 73, 73, 78, 78, 84, 84, 85, 85, 92, 92, 95, 95, 98, 98, 100, 100, 105, 105, 114, 114, 124, 124, 132, 132, 136, 136, 137, 137, 142, 142, 147, 147, 154, 154, 155, 155, 162, 162, 164, 164, 172, 172, 173, 173, 181, 181, 202, 202, 202, 202, 214, 214, 219, 219, 220, 220, 221, 221, 230, 230, 246, 246, 253, 253, 255, 255, 263, 263, 270, 270, 273, 273, 280, 280, 280, 280, 285, 285, 287, 287, 325, 325, 325, 325, 328, 328, 333, 333, 464, 464, 483, 483, 484, 484, 499, 499, 508, 508, 524, 524, 527, 527, 535, 535, 535, 535, 546, 546, 550, 550, 553, 553, 557, 557, 565, 565, 621, 621, 632, 632, 646, 646, 658, 658, 660, 660, 673, 673, 682, 682, 695, 695, 724, 724, 771, 771, 988, 988, 998, 998, 1093, 1093, 1094, 1094, 1204, 1204, 1213, 1213, 1218, 1218, 1220, 1220, 1228, 1228, 1244, 1244, 1250, 1250, 1285, 1285, 1634, 1634, 1638, 1638, 1656, 1656, 1673, 1673, 3553, 3553, 3562, 3562, 3582, 3582, 3588, 3588, 3674, 3674, 3676, 3676, 3684, 3684, 3702, 3702], "q = (0, 1/2, 1/2)": [43, 43, 47, 47, 52, 52, 68, 68, 71, 71, 73, 73, 86, 86, 88, 88, 97, 97, 98, 98, 101, 101, 106, 106, 114, 114, 116, 116, 124, 124, 127, 127, 137, 137, 138, 138, 142, 142, 142, 142, 151, 151, 153, 153, 159, 159, 164, 164, 172, 172, 175, 175, 185, 185, 192, 192, 208, 208, 214, 214, 218, 218, 220, 220, 221, 221, 228, 228, 249, 249, 249, 249, 257, 257, 260, 260, 272, 272, 274, 274, 277, 277, 284, 284, 285, 285, 286, 286, 324, 324, 325, 325, 331, 331, 332, 332, 469, 469, 477, 477, 499, 499, 502, 502, 504, 504, 507, 507, 532, 532, 533, 533, 537, 537, 544, 544, 552, 552, 552, 552, 557, 557, 560, 560, 624, 624, 628, 628, 648, 648, 653, 653, 662, 662, 672, 672, 682, 682, 694, 694, 724, 724, 768, 768, 991, 991, 992, 992, 1093, 1093, 1094, 1094, 1203, 1203, 1210, 1210, 1219, 1219, 1221, 1221, 1228, 1228, 1231, 1231, 1275, 1275, 1279, 1279, 1636, 1636, 1639, 1639, 1656, 1656, 1673, 1673, 3553, 3553, 3565, 3565, 3582, 3582, 3586, 3586, 3674, 3674, 3676, 3676, 3684, 3684, 3697, 3697], "q = (1/2, 0, 0)": [56, 56, 63, 63, 72, 72, 75, 75, 76, 76, 83, 83, 86, 86, 89, 89, 92, 92, 94, 94, 98, 98, 100, 100, 102, 102, 112, 112, 124, 124, 131, 131, 132, 132, 140, 140, 140, 140, 141, 141, 147, 147, 149, 149, 163, 163, 167, 167, 173, 173, 177, 177, 182, 182, 191, 191, 202, 202, 207, 207, 213, 213, 221, 221, 224, 224, 230, 230, 249, 249, 252, 252, 257, 257, 260, 260, 271, 271, 273, 273, 278, 278, 280, 280, 286, 286, 297, 297, 319, 319, 324, 324, 328, 328, 331, 331, 471, 471, 480, 480, 488, 488, 504, 504, 508, 508, 517, 517, 526, 526, 534, 534, 535, 535, 536, 536, 549, 549, 550, 550, 552, 552, 561, 561, 629, 629, 635, 635, 639, 639, 658, 658, 683, 683, 688, 688, 694, 694, 696, 696, 738, 738, 746, 746, 992, 992, 1005, 1005, 1093, 1093, 1093, 1093, 1198, 1198, 1200, 1200, 1222, 1222, 1227, 1227, 1232, 1232, 1246, 1246, 1252, 1252, 1264, 1264, 1635, 1635, 1637, 1637, 1661, 1661, 1665, 1665, 3556, 3556, 3558, 3558, 3580, 3580, 3586, 3586, 3674, 3674, 3676, 3676, 3684, 3684, 3689, 3689], "q = (1/2, 0, 1/2)": [64, 64, 66, 66, 66, 66, 72, 72, 76, 76, 79, 79, 83, 83, 88, 88, 89, 89, 94, 94, 99, 99, 105, 105, 107, 107, 117, 117, 120, 120, 129, 129, 134, 134, 137, 137, 143, 143, 143, 143, 145, 145, 158, 158, 160, 160, 164, 164, 168, 168, 174, 174, 180, 180, 190, 190, 208, 208, 213, 213, 217, 217, 218, 218, 220, 220, 226, 226, 251, 251, 254, 254, 255, 255, 260, 260, 273, 273, 274, 274, 277, 277, 282, 282, 285, 285, 293, 293, 321, 321, 324, 324, 329, 329, 330, 330, 472, 472, 478, 478, 495, 495, 495, 495, 508, 508, 518, 518, 526, 526, 534, 534, 534, 534, 538, 538, 550, 550, 551, 551, 552, 552, 556, 556, 629, 629, 635, 635, 638, 638, 658, 658, 682, 682, 688, 688, 695, 695, 695, 695, 739, 739, 744, 744, 992, 992, 1003, 1003, 1093, 1093, 1093, 1093, 1200, 1200, 1200, 1200, 1222, 1222, 1227, 1227, 1233, 1233, 1244, 1244, 1253, 1253, 1262, 1262, 1636, 1636, 1637, 1637, 1662, 1662, 1663, 1663, 3557, 3557, 3557, 3557, 3582, 3582, 3584, 3584, 3674, 3674, 3676, 3676, 3686, 3686, 3689, 3689], "q = (1/2, 1/2, 0)": [65, 65, 65, 65, 73, 73, 73, 73, 79, 79, 79, 79, 86, 86, 86, 86, 91, 91, 91, 91, 99, 99, 99, 99, 114, 114, 114, 114, 123, 123, 123, 123, 133, 133, 133, 133, 139, 139, 139, 139, 153, 153, 153, 153, 160, 160, 160, 160, 176, 176, 176, 176, 185, 185, 185, 185, 207, 207, 207, 207, 218, 218, 218, 218, 224, 224, 224, 224, 252, 252, 252, 252, 259, 259, 259, 259, 273, 273, 273, 273, 275, 275, 275, 275, 293, 293, 293, 293, 320, 320, 320, 320, 330, 330, 330, 330, 482, 482, 482, 482, 490, 490, 490, 490, 510, 510, 510, 510, 530, 530, 530, 530, 536, 536, 536, 536, 550, 550, 550, 550, 555, 555, 555, 555, 631, 631, 631, 631, 651, 651, 651, 651, 684, 684, 684, 684, 695, 695, 695, 695, 742, 742, 742, 742, 997, 997, 997, 997, 1093, 1093, 1093, 1093, 1199, 1199, 1199, 1199, 1232, 1232, 1232, 1232, 1232, 1232, 1232, 1232, 1260, 1260, 1260, 1260, 1637, 1637, 1637, 1637, 1663, 1663, 1663, 1663, 3558, 3558, 3558, 3558, 3583, 3583, 3583, 3583, 3675, 3675, 3675, 3675, 3687, 3687, 3687, 3687], "q = (1/2, 1/2, 1/2)": [66, 66, 66, 66, 70, 70, 70, 70, 76, 76, 76, 76, 82, 82, 82, 82, 94, 94, 94, 94, 103, 103, 103, 103, 116, 116, 116, 116, 125, 125, 125, 125, 133, 133, 133, 133, 141, 141, 141, 141, 151, 151, 151, 151, 163, 163, 163, 163, 172, 172, 172, 172, 184, 184, 184, 184, 210, 210, 210, 210, 218, 218, 218, 218, 224, 224, 224, 224, 250, 250, 250, 250, 258, 258, 258, 258, 272, 272, 272, 272, 282, 282, 282, 282, 288, 288, 288, 288, 322, 322, 322, 322, 330, 330, 330, 330, 479, 479, 479, 479, 494, 494, 494, 494, 509, 509, 509, 509, 530, 530, 530, 530, 537, 537, 537, 537, 550, 550, 550, 550, 554, 554, 554, 554, 631, 631, 631, 631, 650, 650, 650, 650, 684, 684, 684, 684, 695, 695, 695, 695, 741, 741, 741, 741, 997, 997, 997, 997, 1093, 1093, 1093, 1093, 1200, 1200, 1200, 1200, 1230, 1230, 1230, 1230, 1234, 1234, 1234, 1234, 1258, 1258, 1258, 1258, 1637, 1637, 1637, 1637, 1663, 1663, 1663, 1663, 3558, 3558, 3558, 3558, 3583, 3583, 3583, 3583, 3675, 3675, 3675, 3675, 3687, 3687, 3687, 3687]}, "dispersion_cm-1": {"(ζ, 0, 0)": {"ζ = 0": [0, 0, 0, 64, 65, 67, 70, 73, 73, 74, 74, 77, 82, 85, 88, 89, 89, "…", 3676, 3683, 3684, 3691, 3693], "ζ = 1/4*": [33, 36, 52, 66, 67, 69, 71, 72, 75, 79, 80, 81, 82, 87, 87, "…", 3676, 3684, 3684, 3690, 3691], "ζ = 1/2": [56, 56, 63, 63, 73, 73, 75, 75, 76, 76, 83, 83, 86, 86, 89, 89, 92, 92, 94, 94, 98, 98, 100, 100, 102, 102, 113, 113, 124, 124, "…", 3586, 3586, 3674, 3674, 3676, 3676, 3684, 3684, 3689, 3689]}, "(0, ζ, 0)": {"ζ = 0": [0, 0, 0, 64, 65, 67, 70, 73, 73, 74, 74, 77, 82, 85, 88, 89, 89, "…", 3677, 3683, 3684, 3687, 3691], "ζ = 1/4*": [21, 24, 34, 57, 65, 66, 67, 69, 73, 75, 76, 76, 81, 82, 87, "…", 3677, 3684, 3685, 3686, 3690], "ζ = 1/2": [41, 41, 48, 48, 59, 59, 68, 68, 78, 78, 78, 78, 79, 79, 80, 80, 93, 93, 99, 99, 99, 99, 102, 102, 106, 106, 119, 119, 120, 120, "…", 3587, 3587, 3674, 3674, 3677, 3677, 3685, 3685, 3687, 3687]}, "(0, 0, ζ)": {"ζ = 0": [0, 0, 0, 64, 65, 67, 70, 73, 73, 74, 74, 77, 82, 85, 89, 89, 90, "…", 3676, 3683, 3687, 3691, 3708], "ζ = 1/4*": [22, 25, 35, 58, 63, 66, 68, 72, 73, 74, 76, 76, 81, 85, 87, "…", 3676, 3683, 3685, 3696, 3707], "ζ = 1/2": [42, 42, 49, 49, 62, 62, 67, 67, 73, 73, 78, 78, 84, 84, 85, 85, 92, 92, 95, 95, 98, 98, 100, 100, 105, 105, 114, 114, 123, 123, "…", 3588, 3588, 3674, 3674, 3676, 3676, 3683, 3683, 3702, 3702]}}, "density_of_states": {"bin_width_cm-1": 200, "percent_of_modes": [29, 21, 15, 10, 2, 3, 8, 0, 4, 0, 0, 0, 0, 0, 0, 0, 0, 4, 4]}, "mean_frequency_cm-1": 754, "mean_frequency_by_element_cm-1": {"Na": 179, "H": 1698, "S": 638, "O": 455}, "debye_temperature_of_the_mean_frequency_K": 1446, "widest_gap_cm-1": 1876, "branch_groups": [{"branches": 68, "range_cm-1": [0, 236], "kinetic_energy_percent": {"O": 62, "Na": 25}}, {"branches": 20, "range_cm-1": [244, 297], "kinetic_energy_percent": {"O": 58, "Na": 33}}, {"branches": 8, "range_cm-1": [319, 337], "kinetic_energy_percent": {"O": 85, "S": 11}}, {"branches": 28, "range_cm-1": [461, 576], "kinetic_energy_percent": {"O": 54, "H": 29, "S": 17}}, {"branches": 20, "range_cm-1": [620, 771], "kinetic_energy_percent": {"H": 72, "O": 16, "S": 12}}, {"branches": 4, "range_cm-1": [985, 1018], "kinetic_energy_percent": {"O": 92}}, {"branches": 4, "range_cm-1": [1093, 1094], "kinetic_energy_percent": {"O": 78, "S": 22}}, {"branches": 16, "range_cm-1": [1198, 1296], "kinetic_energy_percent": {"O": 56, "S": 44}}, {"branches": 4, "range_cm-1": [1633, 1639], "kinetic_energy_percent": {"H": 93}}, {"branches": 4, "range_cm-1": [1656, 1677], "kinetic_energy_percent": {"H": 93}}, {"branches": 8, "range_cm-1": [3553, 3590], "kinetic_energy_percent": {"H": 95}}, {"branches": 8, "range_cm-1": [3673, 3708], "kinetic_energy_percent": {"H": 94}}], "zero_point_energy_meV_per_atom": 140.2, "vibrational_free_energy_meV_per_atom": {"50 K": 140, "100 K": 138, "200 K": 129, "298 K": 113, "600 K": 37, "1000 K": -111}, "vibrational_entropy_J_per_K_mol_atoms": {"50 K": 1.6, "100 K": 5.4, "200 K": 12.3, "298 K": 17.9, "600 K": 30.1, "1000 K": 40.7}, "isochoric_heat_capacity_J_per_K_mol_atoms": {"50 K": 3.4, "100 K": 7.6, "200 K": 12.5, "298 K": 15.3, "600 K": 19.6, "1000 K": 21.7}, "isochoric_specific_heat_at_298_K_J_per_g_K": 1.01, "mean_on_site_force_constant_N_per_m": {"Na": 52, "H": 282, "S": 1160, "O": 419}, "rms_displacement_along_one_axis_at_298_K_Å": {"Na": 0.143, "H": 0.201, "S": 0.112, "O": 0.145}, "rms_displacement_along_one_axis_at_0_K_Å": {"Na": 0.071, "H": 0.149, "S": 0.049, "O": 0.072}, "rms_displacement_by_axis_at_298_K_Å": {"Na": {"a": 0.136, "b": 0.148, "c": 0.144}, "H": {"a": 0.217, "b": 0.199, "c": 0.185}, "S": {"a": 0.111, "b": 0.116, "c": 0.107}, "O": {"a": 0.152, "b": 0.148, "c": 0.136}}}, "ground_state": {"method": "r²SCAN", "program": "dft", "energy_above_hull_meV_per_atom": 29, "magnetic_order": "none"}, "notes_on_the_results": {"notes": ["The zone's boundary is listed only where a wave doubles the cell. The softest mode there has 55% of its kinetic energy on O, 26% on S and 17% on Na, and moves the atoms mostly along a. O moves furthest.", "The remaining notes are on the crystal's structure and ground state.", "Learned potentials relaxed some other structures of this formula and put them higher, and DFT didn't calculate them, so one may still be lower."]}, "run_times": {"this_property": ["r²SCAN single point, 230 runs: from 11 s (64 atoms, 16 k-points) to 77 s (128 atoms, 8 k-points) on 16 vCPUs, summing to 2.3 h.", "r²SCAN DFPT permittivity and Born charges with their ground state (64 atoms, 16 k-points, further k-points of its own for the field's response): 34 s on 16 vCPUs (Intel Xeon).", "phonopy, phonon spectrum and thermal properties from given force constants (64 atoms): 14 s on 4 vCPUs (AMD EPYC).", "phonopy, phonon density of states from given force constants (64 atoms): 5 s on 4 vCPUs (AMD EPYC).", "phonopy, phonon dispersion from given force constants (64 atoms): 3 s on 4 vCPUs (AMD EPYC).", "Together these used 37 vCPU-hours."]}}